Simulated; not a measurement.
{"formula": "Mg3VAu12", "space_group": "P4/mmm", "property": "Mössbauer parameters", "of": {"nucleus": "197Au"}, "method": {"name": "r²SCAN", "program": "dft", "known_error": "Those of linear gold(I) were 11 to 38% too small, and those of square-planar gold(III) up to 1.9 mm/s off, most of all where the measured one is near zero. These runs use the DFT code's usual PAW data, as the ground state did."}, "notes": ["The hyperfine field rests on the calculated magnetic order, leaves out its orbital and dipolar parts, which can be as large, and isn't given as a value. It has hardly been tested at this nucleus, and may be several times off.", "Spin–orbit coupling is left out, which can move the gradients at and beside Au. In our tests it moved some heavy elements' by next to nothing, and Bi's in Bi₂Se₃ by over half.", "The gradients are those of the magnetic state, whose order, uneven filling of the orbitals or slight distortion can give a site a gradient or an asymmetry that the structure's symmetry forbids.", "The remaining notes are on the crystal's structure and ground state.", "r²SCAN can give a metal moments that are too large, or that the real one lacks, and can choose the wrong order."], "caution": "Some of these results are doubtful; see the notes after them.", "values": {"sites": {"Au1": {"isomer_shift_mm_per_s": null, "quadrupole_splitting_mm_per_s": -0.98, "Vzz_1e21_V_per_m2": -9.23, "asymmetry": 0, "Vzz_axis": "along c", "contact_hyperfine_field_T": null}, "Au2": {"isomer_shift_mm_per_s": null, "quadrupole_splitting_mm_per_s": 0.06, "contact_hyperfine_field_T": null}, "Au3": {"isomer_shift_mm_per_s": null, "quadrupole_splitting_mm_per_s": -0.83, "Vzz_1e21_V_per_m2": -7.78, "asymmetry": 0, "Vzz_axis": "along c", "contact_hyperfine_field_T": null}, "Au4": {"isomer_shift_mm_per_s": null, "quadrupole_splitting_mm_per_s": -0.9, "Vzz_1e21_V_per_m2": -8.48, "asymmetry": 0.01, "Vzz_axis": "at right angles to c", "contact_hyperfine_field_T": null}, "Au5": {"isomer_shift_mm_per_s": null, "quadrupole_splitting_mm_per_s": -0.63, "Vzz_1e21_V_per_m2": -5.81, "asymmetry": 0.33, "Vzz_axis": "at right angles to c", "contact_hyperfine_field_T": null}}}, "structure": {"cell": {"a": 4.111, "c": 16.355}, "sites": [["Mg", "1a", 0, 0, 0], ["Mg", "2g", 0, 0, 0.2509], ["V", "1b", 0, 0, 0.5], ["Au", "1c", 0.5, 0.5, 0], ["Au", "1d", 0.5, 0.5, 0.5], ["Au", "2h", 0.5, 0.5, 0.2513], ["Au", "4i", 0, 0.5, 0.1253], ["Au", "4i", 0, 0.5, 0.3765]], "relaxed_in": "r²SCAN", "starting_structure": "a calculated one from the Alexandria database"}, "ground_state": {"method": "r²SCAN", "program": "dft", "energy_above_hull_meV_per_atom": 53, "magnetic_order": "antiferromagnetic"}, "notes_on_the_results": {"notes": ["The parameters are for atoms at rest. Velocities are for the γ ray of 77.3 keV. The splitting has the sign of eQVzz, for the ground level's tabulated quadrupole moment Q of +547 mb (Stone, IAEA, INDC(NDS)-0833, 2021). A site's number counts its element's sites in the structure's order.", "At Au1 the isomer shift comes out as +1.12 mm/s.", "At Au1 the calculation gives a contact hyperfine field of zero.", "At Au2 the isomer shift comes out as +1.22 mm/s.", "At Au2, a coarser mesh of k-points changes the quadrupole splitting by 0.04 mm/s.", "So its gradient, in 10²¹ V/m², isn't given as a value: Vzz = +0.58 along c and η = 0.", "At Au2 the calculation gives a contact hyperfine field of zero.", "At Au3 the isomer shift comes out as +1.26 mm/s.", "At Au3 the calculation gives a contact hyperfine field of zero.", "At Au4 the isomer shift comes out as +1.16 mm/s.", "At Au4, a coarser mesh of k-points changes the quadrupole splitting by 0.07 mm/s.", "At Au4 the calculation gives a contact hyperfine field of zero.", "At Au5 the isomer shift comes out as +1.36 mm/s.", "At Au5, a coarser mesh of k-points changes the quadrupole splitting by 0.03 mm/s.", "At Au5 the calculation gives a contact hyperfine field of zero.", "By Löwdin's projections in the DFT code, Au1's d orbitals hold 9.79 electrons, and dxy + dx²−y² − (dxz + dyz)/2 − dz² is +0.02, with z along the axis of Vzz; Au3's d orbitals hold 9.79 electrons, and dxy + dx²−y² − (dxz + dyz)/2 − dz² is +0.02, with z along the axis of Vzz; Au4's d orbitals hold 9.79 electrons, and dxy + dx²−y² − (dxz + dyz)/2 − dz² is +0.02, with z along the axis of Vzz. These counts move charge from anions to cations, so they compare only between sites with like neighbours, and to about 0.03 electron. A positive imbalance makes Vzz more positive, but uneven p orbitals, which aren't counted, often outweigh it.", "The isomer shift is against a source in Pt, from the density at the nucleus by a straight line that is fitted to the measured shifts of 12 sites. It misses those by nearly a fifth of their range, so the shift isn't given as a value."]}, "run_times": {"this_property": ["r²SCAN single point with electric field gradients (32 atoms, 196 k-points, spin-polarised): 1.7 min on 16 vCPUs (Intel Xeon).", "r²SCAN single point with electric field gradients on a coarser k-mesh as a check, 3 runs (32 atoms, 100 k-points, spin-polarised): 2.1 to 2.8 min each on 16 vCPUs (Intel Xeon), summing to 7.2 min.", "r²SCAN search for the lowest filling of the orbitals with electric field gradients on a coarser k-mesh as a check (32 atoms, 100 k-points, spin-polarised): 10 min on 16 vCPUs (Intel Xeon).", "r²SCAN single point (32 atoms, 288 k-points, spin-polarised): 2.1 min on 16 vCPUs (AMD EPYC).", "Together these used 5.7 vCPU-hours."]}}